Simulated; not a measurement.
{"formula": "Co2Ni", "space_group": "Cmcm", "property": "surface energy and work function", "of": {"face": "(1 1 0)", "termination": "half a plane of Co, with CoNi at 1.24 Å beneath it as cut"}, "method": {"name": "r²SCAN on a slab", "program": "dft", "known_error": "In our r²SCAN tests on four faces of Fe and Ni, work functions were 0.25 to 1.0 eV too low, and Fe's mean surface energy matched measurement; other magnets' are untested."}, "notes": ["The slab was started in the crystal's magnetic order, and no other was tried at the face.", "The surface stress is rough: in our test on one face of a metal, it went from 0.8 to 1.9 N/m with the mesh and the thickness.", "The moments are sizes, for each element's outermost atoms, however deep those lie. Each is within a sphere whose radius is about 0.4 of its atom's shortest bond, so a change in that bond at the face changes the value by that alone.", "The cut leaves half of one plane on each side, and a face that ends in a whole plane can have very different values.", "The cut breaks 41.0 Co–Ni (2.46 to 2.49 Å) and 29.3 Co–Co (2.43 to 2.48 Å) bonds per nm², for the two new faces together.", "The slab is bare and stoichiometric. A learned potential (PET-OMat) chose its cut and starting positions, from which r²SCAN relaxed it. A reconstruction may have been missed, and no other thickness was tried.", "The remaining notes are on the crystal's structure and ground state.", "r²SCAN puts the magnetic metals Cr, Fe and Co too low in energy beside many of their compounds, so one that has been made can seem unstable, most of all where that element is among its competing phases.", "r²SCAN can give a metal moments that are too large, or that the real one lacks, and can choose the wrong order."], "structure": {"cell": {"a": 7.41, "b": 4.304, "c": 3.984}, "sites": [["Co", "8g", 0.1675, 0.1626, 0.25], ["Ni", "4c", 0, 0.6608, 0.25]], "relaxed_in": "r²SCAN", "starting_structure": "a calculated one from the Alexandria database", "slab": {"atoms": 36, "thickness_A": 11.2, "surface_cell": {"a": 3.98, "b": 8.57, "gamma": 90.0}}}, "values": {"surface_energy_J_per_m2": 2.72, "work_function_eV": 4.52, "tensile_surface_stress_averaged_over_directions_N_per_m": 1.3, "outer_atoms_move_out_from_slab_middle_A": {"Co": -0.14}, "moment_within_spheres_of_topmost_atoms_μB": {"Co": 2.08, "Ni": 0.84}, "their_moment_within_spheres_in_the_crystal_μB": {"Co": 1.94, "Ni": 0.77}}, "ground_state": {"method": "r²SCAN", "program": "dft", "energy_above_hull_meV_per_atom": 15, "magnetic_order": "ferromagnetic"}, "notes_on_the_results": {"notes": ["Another cut of this face gives 2.7 J/m²."]}, "run_times": {"this_property": ["The learned potential PET-OMat, first guess at the structure, which DFT may not use (6 atoms): 9 s on 4 vCPUs (AMD EPYC).", "The learned potential PET-OMat, screening and relaxations of candidate slabs, 3 runs (at most 96 atoms): from 37 s (1 face) to 2.2 min (12 faces) on 16 vCPUs (AMD EPYC), summing to 3.4 min.", "r²SCAN relaxation in a fixed cell, 5 runs (spin-polarised, cell with vacuum): from 37 s (18 atoms, 81 k-points, 4 steps) to 2.2 min (36 atoms, 50 k-points, 5 steps) on 16 vCPUs (AMD EPYC), summing to 6.3 min.", "r²SCAN single point, 10 runs (spin-polarised): from 17 s (6 atoms, 2,873 k-points) to 2.1 min (36 atoms, 98 k-points, cell with vacuum) on 16 vCPUs (AMD EPYC), summing to 10 min.", "Together these used 5.3 vCPU-hours.", "These runs were for 5 cuts of its faces together."]}}